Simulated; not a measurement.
{"formula": "AuOF", "space_group": "R-3", "property": "electronic permittivity and Born charges", "method": {"name": "HSE06 perturbation theory, with the ions held, on the structure from r²SCAN", "program": "dft", "known_error": "In our tests of HSE06 on 19 crystals without moments, the electronic permittivity was typically 2% from the measured one, and at worst 35% too low."}, "notes": ["The indices and the reflectance, at normal incidence, hold well below the gap and above the vibrations, and the polarisability is by Clausius and Mossotti's relation. A single permittivity is a mean over directions, and the single index and the reflectance follow from the mean electronic permittivity. The principal indices are listed lowest first, and the birefringence is their spread.", "Tensors have x along a and y in the plane of a and b, and a Born tensor is that of the atom at its site's listed position, with a row for each direction of the field.", "The structure's stability wasn't tested in HSE06.", "The values leave out spin–orbit coupling.", "The remaining notes are on the crystal's structure and ground state.", "In our tests on compounds of Rh, Ir, Pd, Pt or Au with oxygen or a halogen, the gap in r²SCAN was typically 30 to 50% narrower than HSE06's, which may itself be too wide."], "values": {"electronic_permittivity": 3.58, "refractive_index": 1.89, "principal_refractive_indices": [1.884, 1.898, 1.898], "birefringence": 0.013, "reflectance_below_the_gap": 0.095, "electronic_polarisability_Å3_per_formula_unit": 5.91, "electronic_permittivity_tensor": [[3.6, 0, 0], [0, 3.6, 0], [0, 0, 3.55]], "born_charges_e": [{"site": "Au", "mean": 2.22, "tensor": [[2.17, -1.24, 1.31], [-1.31, 1.9, 0.12], [1.14, 0.09, 2.6]]}, {"site": "O", "mean": -1.36, "tensor": [[-0.98, 0.32, -0.77], [0.39, -1.99, -0.22], [-0.7, -0.33, -1.11]]}, {"site": "F", "mean": -0.86, "tensor": [[-0.57, 0.04, -0.14], [0.03, -0.53, 0.43], [-0.2, 0.34, -1.49]]}]}, "structure": {"cell": {"a": 13.35, "c": 6.239}, "sites": [["Au", "18f", 0.0537, 0.4658, 0.1795], ["O", "18f", 0.0054, 0.5837, 0.1201], ["F", "18f", 0.0725, 0.2136, 0.7899]], "relaxed_in": "r²SCAN", "starting_structure": "a guess, made by putting other elements into another crystal's structure, and relaxing or resizing it with learned potentials"}, "ground_state": {"method": "r²SCAN", "program": "dft", "energy_above_hull_meV_per_atom": 0, "magnetic_order": "none"}, "run_times": {"this_property": ["HSE06 single point (18 atoms, 3×3×3 k-mesh): 20 s on 16 vCPUs (AMD EPYC).", "HSE06 DFPT permittivity and Born charges with their ground state (18 atoms, 3×3×3 k-mesh, further k-points of its own for the field's response): 71 s on 32 vCPUs (AMD EPYC).", "Together these used 43 vCPU-minutes."]}}